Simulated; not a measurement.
{"formula": "Ac2Au4ZnSi3", "space_group": "P-4m2", "property": "Mössbauer parameters", "of": {"nucleus": "197Au"}, "method": {"name": "r²SCAN", "program": "dft", "known_error": "Those of linear gold(I) were 11 to 38% too small, and those of square-planar gold(III) up to 1.9 mm/s off, most of all where the measured one is near zero."}, "notes": ["Spin–orbit coupling is left out, which can move the gradients at and beside Au. In our tests it moved some heavy elements' by next to nothing, and Bi's in Bi₂Se₃ by over half.", "The line was fitted to shifts from −1.47 to +2.45 mm/s, so one outside that range may be further off."], "structure": {"cell": {"a": 4.466, "c": 10.424}, "sites": [["Ac", "2g", 0, 0.5, 0.2481], ["Au", "1a", 0, 0, 0], ["Au", "1b", 0.5, 0.5, 0], ["Au", "2g", 0, 0.5, 0.6274], ["Zn", "1c", 0.5, 0.5, 0.5], ["Si", "1d", 0, 0, 0.5], ["Si", "2g", 0, 0.5, 0.8694]], "relaxed_in": "r²SCAN", "starting_structure": "a calculated one from the Alexandria database"}, "values": {"sites": {"Au1": {"isomer_shift_mm_per_s": null, "quadrupole_splitting_mm_per_s": -1.73, "Vzz_1e21_V_per_m2": -16.3, "asymmetry": 0, "Vzz_axis": "along c"}, "Au2": {"isomer_shift_mm_per_s": null, "quadrupole_splitting_mm_per_s": -1.33, "Vzz_1e21_V_per_m2": -12.6, "asymmetry": 0, "Vzz_axis": "along c"}, "Au3": {"isomer_shift_mm_per_s": null, "quadrupole_splitting_mm_per_s": 0.93, "Vzz_1e21_V_per_m2": 8.61, "asymmetry": 0.34, "Vzz_axis": "at right angles to c"}}}, "ground_state": {"method": "r²SCAN", "program": "dft", "energy_above_hull_meV_per_atom": 0, "magnetic_order": "none"}, "notes_on_the_results": {"notes": ["The parameters are for atoms at rest. Velocities are for the γ ray of 77.3 keV. The splitting has the sign of eQVzz, for the ground level's tabulated quadrupole moment Q of +547 mb (Stone, IAEA, INDC(NDS)-0833, 2021). A site's number counts its element's sites in the structure's order.", "At Au1 the isomer shift comes out as +2.76 mm/s.", "At Au2 the isomer shift comes out as +2.80 mm/s.", "At Au3 the isomer shift comes out as +4.30 mm/s.", "By Löwdin's projections in the DFT code, Au1's d orbitals hold 9.55 electrons, and dxy + dx²−y² − (dxz + dyz)/2 − dz² is +0.04, with z along the axis of Vzz; Au2's d orbitals hold 9.55 electrons, and dxy + dx²−y² − (dxz + dyz)/2 − dz² is +0.03, with z along the axis of Vzz; Au3's d orbitals hold 9.53 electrons, and dxy + dx²−y² − (dxz + dyz)/2 − dz² is −0.04, with z along the axis of Vzz. These counts move charge from anions to cations, so they compare only between sites with like neighbours, and to about 0.03 electron. A positive imbalance makes Vzz more positive, but uneven p orbitals, which aren't counted, often outweigh it.", "The isomer shift is against a source in Pt, from the density at the nucleus by a straight line that is fitted to the measured shifts of 12 sites. It misses those by nearly a fifth of their range, so the shift isn't given as a value."]}, "run_times": {"this_property": ["r²SCAN single point with electric field gradients (10 atoms, 1,960 k-points): 3.0 min on 4 vCPUs (Intel Xeon).", "r²SCAN single point with electric field gradients on a coarser k-mesh as a check (10 atoms, 864 k-points): 86 s on 4 vCPUs (Intel Xeon).", "r²SCAN single point (10 atoms, 432 k-points): 88 s on 4 vCPUs (Intel Xeon).", "Together these used 24 vCPU-minutes."]}}